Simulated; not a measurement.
{"formula": "Tl2SeO4", "space_group": "Pnma", "property": "relaxed structure and ground state", "method": {"name": "MS2", "program": "VASP 6.6.1", "in_general": "The crystal is relaxed with density functional theory in VASP, a plane-wave PAW code, using MS2, a meta-GGA functional, with spin. DFT starts from a learned potential's guess (PET-MAD or PET-OMat) where that lies near the starting structure, and from the starting structure too where the guess goes far. A few collinear magnetic orders are tried wherever a moment survives, and the relaxation keeps the starting symmetry unless such an order lowers it. All this is at 0 K, for perfectly ordered crystals, without zero-point energy, spin–orbit coupling, a Hubbard U or long-range dispersion forces. VASP gives the energies, forces and stresses, and our own optimiser moves the atoms and the cell, with the stress corrected for the finite cutoff. In our tests, runs on one structure settled in states up to 0.17 eV per atom apart, and volumes were up to 8% too small.", "caveats": ["Spin–orbit coupling, which is left out, may narrow this gap. In our tests on 202 insulators with thallium, pooled over methods from PBE and r²SCAN to hybrids and G₀W₀, it took 0.15 eV off the gap in the median, and up to 1.0."]}, "structure": {"cell": {"a": 7.924, "b": 5.818, "c": 11.395}, "sites": [["Tl", "4c", 0.0405, 0.25, 0.2245], ["Tl", "4c", 0.3204, 0.25, 0.9063], ["Se", "4c", 0.2784, 0.25, 0.5703], ["O", "4c", 0.2834, 0.25, 0.4238], ["O", "4c", 0.4704, 0.25, 0.628], ["O", "8d", 0.1757, 0.0139, 0.6126]], "relaxed_in": "MS2", "starting_structure": "a measured one from the Crystallography Open Database", "before_relaxation": {"space_group": "Pnma", "cell": {"a": 7.938, "b": 6.084, "c": 10.965}, "sites": [["Tl", "4c", 0.0017, 0.25, 0.2162], ["Tl", "4c", 0.3283, 0.25, 0.9164], ["Se", "4c", 0.2915, 0.25, 0.5784], ["O", "4c", 0.218, 0.25, 0.4399], ["O", "4c", 0.495, 0.25, 0.5768], ["O", "8d", 0.2202, 0.032, 0.6448]]}}, "values": {"volume_Å3_per_atom": 18.76, "density_g_per_cm3": 6.98, "formation_energy_eV_per_atom": -0.813, "band_gap_eV": 3.48, "least_direct_gap_eV": 3.5, "magnetic_order": "none"}, "measured": ["Measured at 30 K: a = 7.938 Å, b = 6.084 Å and c = 10.965 Å (Journal of Solid State Chemistry 177, 1127, 2004; COD 1533173). The relaxed volume is 0.8% smaller. In the measured cell, the relaxed fractional coordinates put the farthest atom 0.59 Å from its measured place. One Se atom's 4 nearest O in the measured crystal lie at a mean of 1.62 Å, and in the relaxed one the same atoms lie at a mean of 1.67 Å. Either the calculation or the measurement may be at fault, since published coordinates are often much less sure than the cell."], "notes_on_the_results": {"notes": ["Relaxed Tl₂SeO₄: space group Pnma, 28 atoms in the primitive cell, 18.76 Å³ per atom, 6.98 g/cm³", "Neighbours: Tl1 has 8 O at 2.65 to 3.11 Å. Tl2 has 7 O at 2.80 to 3.14 Å [1 more O at 3.39 Å]. Se has 4 O (1 at 1.66 and 3 at 1.67 Å) [SeO₄ tetrahedron]. O1 has 1 Se at 1.67 Å and 4 Tl (1 at 2.65, 1 at 2.98 and 2 at 3.03 Å). O2 has 1 Se at 1.66 Å and 3 Tl (1 at 2.80 and 2 at 3.11 Å). O3 has 1 Se at 1.67 Å and 4 Tl at 2.81 to 3.14 Å. The shortest Tl–Tl distance is 3.74 Å.", "DFT ends in this structure both from the starting structure and from a learned potential's guess.", "Formation energy: −0.813 eV per atom, from hcp Tl (space group P6_3/mmc), trigonal Se (space group P3_121) and O₂ molecules.", "Magnetism: no moments survive from a start with parallel spins.", "Band gap (MS2): 3.48 eV, indirect, from a point near k = (0.44, 0, 0) to a point near k = (0.4, 0.25, 0). At their nearest, the two edges' k-points lie 0.27 Å⁻¹ apart. The least direct gap is 3.50 eV, at a point near k = (0.4, 0.21, 0). Spin–orbit coupling, which is left out, may narrow this gap. In our tests on 202 insulators with thallium, pooled over methods from PBE and r²SCAN to hybrids and G₀W₀, it took 0.15 eV off the gap in the median, and up to 1.0. Here k is in the reciprocal axes of the conventional cell."]}, "run_times": {"this_calculation": ["The learned potential PET-MAD, first guess at the structure, which DFT may not use (28 atoms): 12 s on 4 vCPUs (AMD EPYC).", "VASP, MS2 single point, 2 runs (28 atoms, 12 k-points, spin-polarised, light settings): 9.6 to 9.9 min each on 4 vCPUs (Intel Xeon).", "The learned potential PET-OMat, finite-difference Hessian to precondition DFT's relaxation, 4 runs (28 atoms): 9 to 12 s each on 4 vCPUs (AMD EPYC), summing to 41 s.", "VASP, MS2 relaxation, 4 runs (28 atoms): from 10 min (8 k-points, 5 steps) to 42 min (12 k-points, 13 steps) on 16 vCPUs, summing to 1.7 h.", "VASP, MS2 single point with band energies (28 atoms, 16 k-points, bands at 112 k-points): 36 min on 16 vCPUs (AMD EPYC).", "Together these used 38 vCPU-hours."]}}